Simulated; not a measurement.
{"title": "Electromigration: the electrons' wind on Si as it jumps into a vacancy of Ru2Si", "method": "Plane-wave PAW DFT, at 570 eV with a Fermi–Dirac smearing of 0.1 eV and no spin–orbit coupling, in a cell of 96 sites at the cold lattice. r²SCAN relaxed this named jump's ends, from shaken starts, and its path, by a nudged elastic band of five images that also tried three routes to the side, and searched its start and top for lower electronic states. Other routes through the crystal weren't searched here. On a spline through that band, and with no further relaxation, 13 images (half of them by symmetry) gave self-consistent Hamiltonians on 5×5×5 k-points, which the program projected on s, p and d orbitals on 2×2×2. The highest energy is that of a parabola through the top three. The wind is from our own script, and not from that program. It sets each Hamiltonian into the infinite crystal, solves for the scattered waves at the Fermi level (broadened by 0.06 eV) to all orders, fills them as a current would with one relaxation time for all, and sums their work on the atom and its yielding neighbours. Between images it interpolates the Hamiltonians by a cubic, and takes more points of that wherever the force peaks. PBEsol, RPBE and LAK take the same path, scaled to each one's own volume of the crystal, and start from the same spin state. This is a jump in the bulk, whereas atoms in a thin line mostly move along its boundaries and faces. LAK's energies aren't given.", "our tests": "From cells of 64 sites to ones of 108 or 125, r²SCAN's K changed by 1 to 11% for the own atoms of Al, Cu and Mo, by 9 µΩ·cm (over half of a value near zero) for Rh's, and by 40% for Ni in NiAl. From about 100 sites to twice as many, it changed by 7% for that jump and by 4% for one of Al in CuAl2. Twice as many images changed it by 2% or less for Mn in Cu and Nb in Al3Nb, by 3 and 12 µΩ·cm (17% and nearly all, of values near zero) for Ir in IrAl and Rh in RhSi, and by 6 to 48% for Co in Cu, Rh, Ir, W and Co2Si, whose electronic state seems to switch on the way. A band of 11 images changed it by at most 5% in five crooked jumps, and twice the broadening raised Mo's by 11%. On unrelaxed jumps in PBEsol, a rough second route through the program's own linear response gave the force at the top within about 15% in Cu and Al and 35% in Mo. The single relaxation time is untested, and matters most where electrons and holes nearly cancel.", "lab check": "This method missed its lab check. Against 14 firmly measured effective charges times resistivities, nearly all in noble or simple metals, the main method had the wrong sign in 1 (sodium, whose cold cell distorted), and erred by a factor of 1.7 on average, with a wrong sign counted as tenfold. Against 14 less certain ones it had the wrong sign in 4, and the factor was 3.3. In transition metals its sign was wrong in 3 of 4. Most measurements include the direct force, and laboratories differ severalfold. We found none for Ru, Mo, Rh, Ir, W or a compound.", "host": {"formula": "Ru2Si", "structure": "space group Pnma", "space group": "Pnma (62)", "a, b and c in r²SCAN, Å": [5.267, 4.006, 7.392]}, "jump": {"sites": "from the Si site to another", "length, Å": 3.25, "in units of a, b and c": [0.4, -0.5, 0.2], "its path, in r²SCAN": "With its copies this jump leads only along chains. By itself it then carries matter only that way, so K along the jump needn't be that of the drift."}, "result": {"about": "K is the current's work over the whole jump, divided by the jump's length, the charge e and the current density. It's negative where the atom is pushed along the electrons' flow, towards the anode, and K over the metal's resistivity is the wind's part of this jump's effective charge Z*. The field's direct force isn't in it. An element's measured Z* combines all the jumps that carry it through the crystal, and a solute's also has the flow of vacancies around it.", "the wind's coefficient K, in µΩ·cm, for a current along the jump": {"r²SCAN": 151, "PBEsol": 157, "RPBE": 153, "LAK": 145}, "K with the Fermi level 0.05 eV lower and higher, in r²SCAN": [150, 155], "direction": "As calculated, with the current along the jump, the wind pushes it against the electrons' flow in each method, and their range is 8% of their mean. K's real sign may be the opposite, since this method often had the wrong sign against the few, uncertain measurements in transition metals.", "K for other currents, over the jump's length in their direction, in r²SCAN": {"along a": 154, "along b": 106, "along c": 231}, "the size of its mean force at 10 MA/cm², in r²SCAN, eV/µm": 0.15, "the highest energy over the start, with no current, eV": {"r²SCAN": 3.29, "PBEsol": 3.39, "RPBE": 3.05}, "rates": {"about": "The common logarithm of (kT/h) exp(−E/kT), per second, for this jump once the vacancy is there, with the highest energy as E. The prefactor is assumed, so it may be a power of ten or two off. In our tests, larger cells changed such barriers by up to 7%, or by up to about 2.5 powers of ten at 105 °C.", "105 °C": {"r²SCAN": -31.0, "PBEsol": -32.3, "RPBE": -27.8}, "400 °C": {"r²SCAN": -11.5, "PBEsol": -12.2, "RPBE": -9.7}}}, "along the path, in r²SCAN": {"the atom's progress along the jump at each image, Å": [0.05, 0.23, 0.45, 0.71, 1.01, 1.32, 1.62, 1.93, 2.24, 2.54, 2.81, 3.02, 3.21], "energy at each image, eV": [0.0, 0.13, 0.49, 1.17, 2.13, 2.97, 3.29, 2.97, 2.13, 1.17, 0.49, 0.13, 0.0], "K in each stretch between images, µΩ·cm": [134, 177, 226, 216, 135, 51, 50, 135, 215, 226, 176, 134], "its nearest atoms in r²SCAN, Å": {"at the start": ["1 Ru at 2.42", "1 Ru at 2.44", "2 Ru at 2.45", "1 Ru at 2.46", "1 Ru at 2.48", "1 Ru at 2.50", "1 Ru at 2.74", "1 Ru at 2.87"], "at the top": ["2 Ru at 2.18", "2 Ru at 2.24"]}, "the whole defect's resistivity, µΩ·cm per at.%": {"by our script, with Ziman's formula, along the jump": {"at the start": 37.6, "at the middle image": 65.1}, "at the start, as a mean over directions": {"by that formula": 38.7, "by the program's own solver, in r²SCAN": 36.0}}}, "series": ["The electrons' wind on the host atoms in conductors for wiring"], "structures, in r²SCAN": {"crystal": {"primitive vectors, Å": [[0.0, -4.0064, 0.0], [-5.2671, 0.0, 0.0], [0.0, 0.0, -7.3918]], "atoms, Å": ["Si -1.0578 -3.0048 -4.4179", "Si -4.2093 -1.0016 -2.9739", "Si -3.6914 -3.0048 -6.6698", "Si -1.5757 -1.0016 -0.722", "Ru -5.1935 -1.0016 -5.2637", "Ru -0.0736 -3.0048 -2.128", "Ru -2.56 -1.0016 -5.8239", "Ru -2.7072 -3.0048 -1.5679", "Ru -3.512 -3.0048 -4.1815", "Ru -1.7552 -1.0016 -3.2103", "Ru -0.8784 -3.0048 -6.9062", "Ru -4.3887 -1.0016 -0.4856"], "supercell, in primitive vectors": [[-2, 0, -1], [2, 0, -1], [0, -2, 1]]}, "the jump's two sites, Å": [[-1.0578, -3.0048, -4.4179], [1.0578, -5.008, -2.9739]], "the atom and its nearest at the start, from its first site": ["Si 0.028 -0.029 0.022", "Ru -0.718 -2.003 1.203", "Ru 1.185 -2.003 -0.83", "Ru -0.687 1.996 1.206", "Ru 1.133 1.988 -0.838", "Ru 1.02 -0.021 2.272", "Ru -2.444 0.003 0.234", "Ru 0.173 0 -2.478", "Ru 2.753 -0.105 0.325", "Ru -1.489 -2.003 -1.411", "Ru -1.504 2.008 -1.405", "Si 2.134 2.012 1.445", "Ru -1.634 0.001 2.856", "Si 2.631 -0.002 -2.24", "Si -2.637 -0.005 -2.249", "Si 0.028 -3.978 0.022", "Si -3.153 -2.004 1.445", "Si -3.145 2.01 1.444", "Si 0.005 4.008 -0.009", "Si -0.431 -2.003 3.65", "Si -0.514 2.01 3.699"], "the atom and its nearest at the top, from its first site": ["Si 1.058 -1.002 0.722", "Ru 0.965 0.27 2.49", "Ru 1.151 -2.273 -1.046", "Ru -0.834 -2.08 1.244", "Ru 2.949 0.077 0.2", "Si -0.098 -4.057 -0.014", "Si 2.214 2.053 1.458", "Ru 0.165 -0.042 -2.372", "Ru 1.95 -1.961 3.816", "Ru 1.008 -4.003 2.239", "Ru 1.108 2 -0.795", "Ru -0.677 1.899 1.112", "Ru 2.793 -3.902 0.332", "Ru -1.5 -2.016 -1.42", "Ru 3.616 0.012 2.864", "Si -0.488 -2.02 3.691", "Si 2.604 0.017 -2.247", "Ru -2.384 -0.013 0.259", "Ru 4.5 -1.99 1.185", "Ru -1.681 -0.004 2.866", "Ru 3.796 -1.999 -1.422"]}, "run_times": ["r²SCAN relaxation of the perfect crystal (12 atoms): 53 s on 8 vCPUs (AMD EPYC).", "r²SCAN relaxations and nudged elastic band in the DFT code, in which at least one calculation stopped for want of memory (95 atoms): 6,941 s on 16 vCPUs (Intel Xeon).", "r²SCAN relaxations and nudged elastic band in the DFT code (95 atoms): 220 s on one H100.", "r²SCAN single points along a jump, with their models in local orbitals, in the DFT code (95 atoms): 2,176 s on 32 vCPUs (AMD EPYC).", "PBEsol stresses of the perfect crystal, for its volume, in the DFT code (12 atoms): 91 s on 8 vCPUs (AMD EPYC).", "PBEsol single points along a jump, with their models in local orbitals, in the DFT code (95 atoms): 3,493 s on 32 vCPUs (AMD EPYC 9755).", "RPBE stresses of the perfect crystal, for its volume, in the DFT code (12 atoms): 91 s on 8 vCPUs (AMD EPYC).", "RPBE single points along a jump, with their models in local orbitals, in the DFT code (95 atoms): 1,759 s on 32 vCPUs (AMD EPYC).", "LAK stresses of the perfect crystal, for its volume, in the DFT code (12 atoms): 105 s on 8 vCPUs (AMD EPYC).", "LAK single points along a jump, with their models in local orbitals, in the DFT code (95 atoms): 4,969 s on 32 vCPUs (AMD EPYC 9755).", "r²SCAN residual resistivity in the DFT code (95 atoms): 1,586 s on 16 vCPUs (Intel Xeon)."]}